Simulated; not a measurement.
{"formula": "Mn5SnO8", "space_group": "P1", "property": "relaxed structure and formation energy", "method": {"name": "r²SCAN+U (U = 1.7 eV on Mn)", "program": "dft", "known_error": "On oxides and halides with a U in our tests, it missed measured formation enthalpies by 0.03 eV per atom and volumes by 1% on average. Its competing phases and elements may have used any of our builds. Put on one zero, their energies agreed within 0.13 meV per atom in nine of ten, but about one magnetic run in fifty ended in another state."}, "notes": ["A learned potential took the relaxation's first steps, and DFT finished it. No distortion of lower symmetry was looked for, except any that an order of spins or orbitals brings, so the crystal may be unstable against one.", "The values with spin–orbit coupling rest on a further run, with no atom moved and the spins started along c. All the others leave it out.", "The hull is built from a list of measured and predicted phases of these elements, in the same method. Most of those were relaxed by a learned potential and then loosely by DFT, which in a few left the potential's cell as it was.", "The energies of the metals with a U, and of O₂, F₂ and Cl₂, each have a shift that is fitted to measured formation enthalpies.", "A label such as Mn1 counts that element's sites, in the structure's order.", "The formation energy is relative to Mn's fitted energy, grey Sn and O₂'s fitted energy.", "In our tests on oxides, the gap in r²SCAN with a U missed measured ones by 0.5 eV on average, and was about as often too wide as too narrow.", "r²SCAN+U can choose the wrong magnetic order, or give one to a crystal that really has none."], "caution": "Some of these results are doubtful; see the notes after them.", "values": {"formation_energy_eV_per_atom": -1.94, "energy_above_hull_meV_per_atom": 85, "band_gap_eV": 0.36, "gap_is_direct": true, "least_direct_gap_eV": 0.36, "density_g_per_cm3": 5.21, "volume_Å3_per_atom": 11.86, "magnetic_order": "ferrimagnetic", "kind_of_order_is_decided_in_this_method": true, "net_moment_μB_per_formula_unit": 0.0, "formation_energy_with_spin_orbit_eV_per_atom": -1.938, "band_gap_with_spin_orbit_eV": 0.36, "dimensions_of_bonding": 3, "is_polar": true, "nearest_neighbours_Å": {"Mn–O": 1.89, "Sn–O": 1.96}, "neighbours": {"Mn1, Mn2, Mn3 and Mn5": "6 O at 2.10 to 2.27 Å [MnO₆ octahedron, angles 79 to 101°]", "Mn4, Mn9 and Mn10": "6 O at 1.89 to 2.35 Å [MnO₆ octahedron, uneven bonds, angles 84 to 95°]", "Mn6 and Mn7": "4 O at 2.03 to 2.05 Å [MnO₄ tetrahedron, angles 105 to 114°]", "Mn8": "6 O (5 at 1.89 to 2.22 and 1 at 2.49 Å) [MnO₆ octahedron, uneven bonds, angles 83 to 98°]", "Sn1 and Sn2": "4 O at 1.96 to 2.02 Å [SnO₄ tetrahedron, angles 106 to 112°]", "O1, O3, O10, O11, O12 and O13": "1 Sn at 1.96 to 2.02 Å and 3 Mn at 2.00 to 2.35 Å", "O2, O4, O6 and O8": "4 Mn at 1.89 to 2.26 Å", "O5, O7, O15 and O16": "4 Mn at 1.89 to 2.20 Å", "O9": "3 Mn (1 at 1.99, 1 at 2.16 and 1 at 2.33 Å) and 1 Sn at 2.00 Å", "O14": "1 Sn at 2.02 Å and 3 Mn (1 at 2.03, 1 at 2.04 and 1 at 2.49 Å)"}, "shortest_distances_of_other_pairs_Å": {"Mn–Mn": 2.93, "Mn–Sn": 3.49}, "lowest_mixture_of_other_formulas": [{"formula": "Mn3O4", "space_group": "I4_1/amd", "share_of_atoms": 0.5, "formation_energy_eV_per_atom": -2.061}, {"formula": "Mn2SnO4", "space_group": "Imma", "share_of_atoms": 0.5, "formation_energy_eV_per_atom": -1.989, "structure_is_from": "the Materials Project"}], "energy_above_that_mixture_meV_per_atom": 85}, "structure": {"cell": {"a": 6.062, "b": 6.21, "c": 10.523, "alpha": 87.8, "beta": 73.56, "gamma": 61.61}, "sites": [["Mn", "1a", 0, 0, 0], ["Mn", "1a", -0.009, 0.2424, 0.2444], ["Mn", "1a", -0.0002, 0.9746, 0.5007], ["Mn", "1a", 0.0062, 0.73, 0.744], ["Mn", "1a", 0.0106, 0.4825, 0.4978], ["Mn", "1a", 0.3787, 0.5608, 0.185], ["Mn", "1a", 0.3899, 0.04, 0.6869], ["Mn", "1a", 0.4814, 0.0102, 0.0032], ["Mn", "1a", 0.49, 0.4858, 0.5015], ["Mn", "1a", 1.0005, 0.4852, 0.9984], ["Sn", "1a", 0.605, 0.9224, 0.3113], ["Sn", "1a", 0.6104, 0.4298, 0.8104], ["O", "1a", 0.2145, 0.6272, 0.8776], ["O", "1a", 0.2212, 0.3854, 0.1122], ["O", "1a", 0.2222, 0.129, 0.3794], ["O", "1a", 0.231, 0.8448, 0.6361], ["O", "1a", 0.2666, 0.1158, 0.8882], ["O", "1a", 0.2673, 0.6115, 0.3887], ["O", "1a", 0.2623, 0.8978, 0.1153], ["O", "1a", 0.2697, 0.3777, 0.617], ["O", "1a", 0.7285, 0.8795, 0.1116], ["O", "1a", 0.7322, 0.1058, 0.8809], ["O", "1a", 0.7313, 0.5971, 0.3835], ["O", "1a", 0.7377, 0.3582, 0.6137], ["O", "1a", 0.7541, 0.1038, 0.3722], ["O", "1a", 0.7836, 0.6009, 0.8686], ["O", "1a", 0.7785, 0.3685, 0.105], ["O", "1a", 0.7888, 0.8243, 0.6305]], "relaxed_in": "r²SCAN+U (U = 1.7 eV on Mn)", "before_relaxation": {"source": "a calculated one from the Materials Project", "space_group": "P1", "cell": {"a": 6.164, "b": 6.296, "c": 10.671, "alpha": 87.83, "beta": 73.62, "gamma": 61.37}, "sites": [["Mn", "1a", 0, 0, 0], ["Mn", "1a", 0, 0.2389, 0.242], ["Mn", "1a", 0.0022, 0.9767, 0.5001], ["Mn", "1a", 0.0042, 0.7319, 0.7435], ["Mn", "1a", 0.0089, 0.486, 0.4978], ["Mn", "1a", 0.3823, 0.558, 0.185], ["Mn", "1a", 0.3887, 0.0431, 0.6871], ["Mn", "1a", 0.4825, 0.0098, 0.0017], ["Mn", "1a", 0.4897, 0.4904, 0.5002], ["Mn", "1a", 0.9999, 0.4856, 0.998], ["Sn", "1a", 0.6084, 0.9256, 0.3111], ["Sn", "1a", 0.6088, 0.4304, 0.81], ["O", "1a", 0.2122, 0.6279, 0.8774], ["O", "1a", 0.2229, 0.3852, 0.1115], ["O", "1a", 0.2254, 0.13, 0.3786], ["O", "1a", 0.2284, 0.8487, 0.6362], ["O", "1a", 0.2622, 0.1182, 0.8891], ["O", "1a", 0.2657, 0.612, 0.3889], ["O", "1a", 0.2658, 0.8933, 0.1131], ["O", "1a", 0.2685, 0.38, 0.6166], ["O", "1a", 0.7311, 0.8806, 0.111], ["O", "1a", 0.7334, 0.1051, 0.8814], ["O", "1a", 0.7339, 0.5988, 0.3832], ["O", "1a", 0.7373, 0.3654, 0.6126], ["O", "1a", 0.7579, 0.1072, 0.3711], ["O", "1a", 0.7784, 0.6044, 0.8689], ["O", "1a", 0.7814, 0.3672, 0.1056], ["O", "1a", 0.7872, 0.83, 0.6298]]}}, "notes_on_the_results": {"notes": ["Through its 4 to 6 O, each Mn shares edges with 0 to 6 Mn, and corners with 3 to 12 Mn (Mn–O–Mn 115 to 131°) and 0 to 3 Sn. Through its 4 O, each Sn shares corners with 12 Mn.", "Another structure of this formula, one built by analogy in space group R-3m, lies 50 meV per atom below the crystal. That structure has a formation energy of −1.990 eV per atom and 11.9 Å³ per atom, and is listed with 14 atoms in its primitive cell. On its own mesh of k-points, that structure's gap is zero in r²SCAN+U (a full calculation may find another magnetic order, and a gap that differs by about 1 eV).", "Its opposed Mn moments are equal, as in an antiferromagnet, and it counts as ferrimagnetic only because no symmetry relates their sites.", "Occupations of the d shells' natural orbitals, out of 1 for each spin, with U = 1.7 eV on Mn: Mn1, majority 1.00, 0.99 × 2, 0.98 × 2 and minority 0.11, 0.09, 0.03 × 3; Mn2, majority 1.00, 0.99 × 2, 0.98, 0.97 and minority 0.11, 0.10, 0.04, 0.03 × 2; Mn3, majority 1.00 × 2, 0.99, 0.98, 0.96 and minority 0.11, 0.09, 0.04, 0.03 × 2; Mn4, majority 1.00 × 2, 0.99, 0.98, 0.53 and minority 0.22, 0.14, 0.08, 0.06 × 2. Other sites are left out.", "The electrons with a U may settle in several states, and this is the lowest that a search found in this cell.", "The band gap is direct, at Γ. Both edges of the gap belong to the spin of the positive moments. The valence bands are as high at the zone-boundary point k = (0, 0.5, 0), to within 0.01 eV. Here k is in the reciprocal axes of the conventional cell."]}, "run_times": {"relaxation_and_ground_state": ["The learned potential PET-OMat, first guess at the structure, which DFT may not use (28 atoms): 13 s on 4 vCPUs (AMD EPYC).", "r²SCAN+U single point, 70 runs (spin-polarised): from 9 s (28 atoms, 18 k-points, light settings) to 2.3 min (28 atoms, 256 k-points) on 16 vCPUs, summing to 56 min.", "r²SCAN+U search for the lowest filling of the orbitals, 2 runs (28 atoms, 12 k-points, spin-polarised, light settings): 53 s to 3.9 min each on 4 vCPUs (Intel Xeon).", "r²SCAN+U relaxation, 5 runs (spin-polarised): from 83 s (28 atoms, 75 k-points, 7 steps) to 6.0 min (56 atoms, 36 k-points, 9 steps) on 16 vCPUs, summing to 13 min.", "r²SCAN+U single point with band energies, 3 runs (28 atoms, spin-polarised): from 25 s (32 k-points, bands at 18 k-points) to 3.2 min (108 k-points, bands at 239 k-points) on 16 vCPUs (AMD EPYC), summing to 4.5 min.", "r²SCAN+U+SOC single point with band energies (28 atoms, 32 k-points, bands at 18 k-points): 2.4 min on 16 vCPUs (Intel Xeon).", "Together these used 21 vCPU-hours."]}}